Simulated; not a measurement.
{"formula": "MoCr5", "space_group": "Cmmm", "property": "electric field gradients and quadrupole couplings", "method": {"name": "r²SCAN", "program": "dft", "known_error": "In our tests on 74 crystals, none a known magnet or with a U, 83 quadrupole couplings lay typically 10% from the measured ones, but small ones can be far off, and in four salts with nearly degenerate d orbitals Fe's Mössbauer splittings were mostly 1.6 to 3 times too large."}, "notes": ["The gradients are for atoms at rest. Vzz is the tensor's principal value of largest size. A coupling is the size of eQVzz/h, for the isotope's tabulated quadrupole moment Q (Stone, IAEA, INDC(NDS)-0833, 2021). A site's number counts its element's sites in the structure's order.", "The gradients are those of the magnetic state, whose order, uneven filling of the orbitals or slight distortion can give a site a gradient or an asymmetry that the structure's symmetry forbids. Where it makes a site's atoms differ, the largest is given. An NQR line leaves out the hyperfine field of that order, which would split it.", "The remaining notes are on the crystal's structure and ground state.", "r²SCAN puts the magnetic metals Cr, Fe and Co too low in energy beside many of their compounds, so one that has been made can seem unstable, most of all where that element is among its competing phases.", "r²SCAN can give a metal moments that are too large, or that the real one lacks, and can choose the wrong order.", "r²SCAN's large moments on Cr made several metals' volumes over 5% too large in our tests."], "caution": "Some of these results are doubtful; see the notes after them.", "values": {"sites": {"Mo": {"Vzz_1e21_V_per_m2": -3.79, "asymmetry": 0.21, "isotope": "95Mo", "quadrupole_coupling_size_MHz": 2.02, "highest_NQR_line_MHz": 0.6}, "Cr1": {"Vzz_1e21_V_per_m2": 0.78, "asymmetry": 0.49, "Vzz_axis": "along b", "isotope": "53Cr", "quadrupole_coupling_size_MHz": 2.85, "highest_NQR_line_MHz": 1.48}, "Cr2": {"Vzz_1e21_V_per_m2": -0.36, "asymmetry": 0.18, "Vzz_axis": "along b", "isotope": "53Cr", "quadrupole_coupling_size_MHz": 1.31, "highest_NQR_line_MHz": 0.66}, "Cr3": {"Vzz_1e21_V_per_m2": 1.2, "asymmetry": 0.1, "Vzz_axis": "along a", "isotope": "53Cr", "quadrupole_coupling_size_MHz": 4.36, "highest_NQR_line_MHz": 2.18}}}, "structure": {"cell": {"a": 2.993, "b": 12.683, "c": 4.219}, "sites": [["Mo", "2a", 0, 0, 0], ["Cr", "2c", 0.5, 0, 0.5], ["Cr", "4i", 0, 0.3326, 0], ["Cr", "4j", 0, 0.1689, 0.5]], "relaxed_in": "r²SCAN", "starting_structure": "a calculated one from the Alexandria database"}, "ground_state": {"method": "r²SCAN", "program": "dft", "energy_above_hull_meV_per_atom": 80, "magnetic_order": "antiferromagnetic"}, "notes_on_the_results": {"notes": ["At Cr1, a coarser mesh of k-points changes the gradient by 7%.", "At Cr2, a coarser mesh of k-points changes the gradient by 20%.", "By Löwdin's projections, Cr1's d orbitals hold 5.10 electrons, and dxy + dx²−y² − (dxz + dyz)/2 − dz² is +0.03, with z along the axis of Vzz; Cr2's d orbitals hold 5.08 electrons, and dxy + dx²−y² − (dxz + dyz)/2 − dz² is −0.01, with z along the axis of Vzz; Cr3's d orbitals hold 5.04 electrons, and dxy + dx²−y² − (dxz + dyz)/2 − dz² is +0.03, with z along the axis of Vzz. These counts move charge from anions to cations, so they compare only between sites with like neighbours, and to about 0.03 electron. A positive imbalance makes Vzz more positive, but uneven p orbitals, which aren't counted, often outweigh it.", "At Mo, a coarser mesh of k-points may change the gradient by up to a quarter, or by 0.04 × 10²¹ V/m² where it is small."]}, "run_times": {"this_property": ["r²SCAN single point with electric field gradients, 2 runs (12 atoms, spin-polarised): 28 s (1,152 k-points) and 34 s (540 k-points) on 16 vCPUs.", "r²SCAN single point (12 atoms, 540 k-points, spin-polarised): 51 s on 16 vCPUs (Intel Xeon).", "Together these used 30 vCPU-minutes."]}}